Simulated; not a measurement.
{"formula": "TiTa6Sn", "space_group": "Amm2", "property": "plasma frequency and Fermi velocity", "method": {"name": "r²SCAN", "program": "The DFT code and BoltzTraP2 26.3.1", "known_error": "In our tests on 28 metals, its plasma frequencies missed the measured ones by 13% in the median and were mostly too high, most of all in the magnets Fe and FeSn, at 1.7 and 2.6 times the measured."}, "notes": ["BoltzTraP2 interpolated the bands from 570 irreducible k-points. The sums over the Fermi surface are at 300 K, without spin–orbit coupling. The plasma frequency is Drude's, unscreened. All electrons are taken to have one mean free path λ, which isn't calculated. Correlations that make electrons heavier are left out.", "These are the figures of the magnetic order that is given, and can change much with that order."], "caution": "The crystal's structure or ground state is in some doubt; see the notes after the results.", "structure": {"cell": {"a": 3.424, "b": 9.25, "c": 9.235}, "sites": [["Ti", "2a", 0, 0, 0], ["Ta", "2a", 0, 0, 0.4849], ["Ta", "2b", 0.5, 0, 0.239], ["Ta", "4d", 0, 0.2424, 0.2409], ["Ta", "4e", 0.5, 0.2493, 0.4909], ["Sn", "2b", 0.5, 0, 0.7446]], "relaxed_in": "r²SCAN", "starting_structure": "a calculated one from the Alexandria database"}, "values": {"plasma_frequency_eV": 4.12, "rms_fermi_velocity_1e5_m_per_s": 3.48, "resistivity_times_mean_free_path_1e-16_ohm_m2": 11.3, "lowest_plasma_frequency_eV": 3.43, "highest_plasma_frequency_eV": 5.17, "resistivity_times_mean_free_path_along_best_axis_1e-16_ohm_m2": 7.28, "resistivity_times_mean_free_path_along_worst_axis_1e-16_ohm_m2": 16.1, "spin_polarisation_of_current_percent": 2}, "ground_state": {"method": "r²SCAN", "program": "dft", "energy_above_hull_meV_per_atom": 75, "magnetic_order": "ferromagnetic", "kind_of_order_is_decided_in_this_method": false}, "notes_on_the_results": {"notes": ["The plasma frequency is 5.17 eV along a, 3.54 along b and 3.43 along c, with a root mean square of 4.12.", "The resistivity times λ is 7.28 × 10⁻¹⁶ Ω m² along a, 14.9 along b and 16.1 along c, with a harmonic mean of 11.3.", "The mean plasma frequency is 2.95 eV for the majority spin and 2.89 eV for the minority spin, which add in squares. In these sums the two spins have 0.53 and 0.45 states per eV and atom, with root-mean-square velocities of 3.38 and 3.59 × 10⁵ m/s. With one relaxation time, the current's spin polarisation is 2%, in favour of the majority spin.", "The remaining notes are on the crystal's structure and ground state.", "The magnetic order is undecided, since the lowest states are too close to rank with confidence. DFT often gives a metal weak moments that the real one lacks, so this one's may not be real."]}, "run_times": {"this_property": ["r²SCAN single point with band energies, 5 runs (8 atoms, 640 k-points, spin-polarised): from 42 s (bands at 97 k-points) to 74 s (bands at 570 k-points) on 16 vCPUs (Intel Xeon), summing to 4.8 min.", "BoltzTraP2, band interpolation and Boltzmann transport, 3 runs (8 atoms, 18 bands): from 5 s (97 irreducible k-points) to 7 s (570 irreducible k-points) on 4 vCPUs (AMD EPYC), summing to 17 s.", "Together these used 78 vCPU-minutes."]}}